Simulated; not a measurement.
{"formula": "Mg6InGa6", "space_group": "Immm", "property": "Bader charges", "method": {"name": "r²SCAN, with Bader's analysis of an all-electron density by linearised augmented plane waves (LAPW), on the structure that was relaxed by PAW", "program": "The DFT code, after a first analysis in the DFT code", "known_error": "LAPW is used since a first analysis by PAW showed a very flat density between the atoms. There a small change of the density can create, remove or multiply the electrons outside the atoms, and the DFT code warns that even a small error or strain can change an atom's charge by over 1 e. We give no figure for LAPW's own error, and these values are for one functional, one volume and one k-mesh, and for its default basis. A larger basis can still change or remove a faint maximum."}, "notes": ["Sites are numbered by element in the order of the structure's list, and are given only where an element's atoms differ by 0.05 e or more.", "A Bader charge is not an oxidation state: in a salt it's usually smaller, and in an alloy it also counts how the atoms share the space.", "Our own script averages the atoms' charges, and gives any maximum of the density on a bond between two like atoms of a non-metal or metalloid to those atoms.", "Electrons between the atoms, as in an electride, count as an atom's unless the density has a maximum there."], "values": {"mean_charges_e": {"Mg": 1.4, "In": -0.42, "Ga": -1.29}, "charges_of_unlike_sites_e": {"Mg1": 1.44, "Mg2": 1.47, "Mg3": 1.29}, "mean_basin_volumes_Å3": {"Mg": 8.4, "In": 32.0, "Ga": 29.0}, "electrons_outside_the_atoms_per_formula_unit": 0.25}, "structure": {"cell": {"a": 5.517, "b": 9.588, "c": 9.802}, "sites": [["Mg", "4g", 0, 0.3402, 0], ["Mg", "4h", 0, 0.3241, 0.5], ["Mg", "4i", 0, 0, 0.3476], ["In", "2a", 0, 0, 0], ["Ga", "4j", 0.5, 0, 0.2418], ["Ga", "8k", 0.25, 0.25, 0.25]], "relaxed_in": "r²SCAN", "starting_structure": "a calculated one from the Alexandria database"}, "ground_state": {"method": "r²SCAN", "program": "dft", "energy_above_hull_meV_per_atom": 103, "magnetic_order": "none"}, "notes_on_the_results": {"notes": ["The density has maxima away from the nuclei, whose 0.25 electrons per formula unit belong to no atom.", "The cell's one such maximum is faint: on the way to a nearby nucleus the density falls by only 0.19%. The charges of a formula unit's atoms add up to the electrons outside the atoms, and so depend on it too.", "Without the faint maxima, the charge of one of Mg's sites would be about 0.13 e lower, by a rough estimate that shares each maximum equally among its nearest atoms.", "No other run in this record confirms LAPW's figures."]}, "run_times": {"this_property": ["r²SCAN single point with Bader charges (13 atoms, 360 k-points): 15 s on 16 vCPUs (AMD EPYC).", "r²SCAN all-electron LAPW single point with Bader charges (13 atoms, 360 k-points): 3.9 min on 4 vCPUs (Intel Xeon).", "Together these used 20 vCPU-minutes."]}}